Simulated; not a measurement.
{"formula": "V2Ru3Si", "space_group": "Cmmm", "property": "magnetic moments under pressure", "method": {"name": "r²SCAN, from cells of slightly less and more volume with the shape and atoms relaxed, at 0 K", "program": "dft", "known_error": "In our tests of r²SCAN on three strongly magnetic metals, the net moment's fall with pressure was within 12% of the measured one in two of them, but three times too small in YFe₂, and in 29 crystals whose d ln m/d ln V was 1 or more, another meta-GGA found no magnetic order in half, and typically differed by a factor of two in the rest."}, "notes": ["The remaining notes are on the crystal's structure and ground state.", "r²SCAN can give a metal moments that are too large, or that the real one lacks, and can choose the wrong order."], "values": {"log_moment_slope_with_log_volume": 3.82, "hydrostatic_bulk_modulus_GPa": 263}, "structure": {"cell": {"a": 4.172, "b": 12.523, "c": 5.987}, "sites": [["V", "2a", 0, 0, 0], ["V", "2d", 0, 0, 0.5], ["V", "4i", 0, 0.3333, 0], ["Ru", "4l", 0, 0.5, 0.2578], ["Ru", "8n", 0, 0.1694, 0.2615], ["Si", "4j", 0, 0.337, 0.5]], "relaxed_in": "r²SCAN", "starting_structure": "a calculated one from the Alexandria database"}, "ground_state": {"method": "r²SCAN", "program": "dft", "energy_above_hull_meV_per_atom": 23, "magnetic_order": "ferromagnetic"}, "notes_on_the_results": {"notes": ["With 2% less and more volume (steps of 0.02 in ln V), and the shape and atoms relaxed, in the same magnetic order, the pressure changes by +5.50 and −5.00 GPa, which is a bulk modulus of 263 GPa. Each 1% of volume changes a by 0.32%, b by 0.32% and c by 0.35%.", "The integral of the spin density's size, which is 0.35 μB per atom, changes by −7.59% when squeezed and by +7.70% when stretched, so d ln m/d ln V is 3.82. The net moment changes by −0.085 and +0.077 μB per formula unit."]}, "run_times": {"this_property": ["r²SCAN relaxation in a fixed cell, 6 runs (12 atoms, 540 k-points, spin-polarised): from 17 s (2 steps) to 87 s (3 steps) on 16 vCPUs, summing to 4.8 min."]}}